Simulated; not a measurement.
{"formula": "TlBi3F10", "space_group": "Fm-3m", "property": "phonon spectrum", "method": {"name": "harmonic phonons by finite displacements in r²SCAN", "program": "The DFT code for the forces and phonopy 4.13 for the interpolation, with our own scripts for the force constants and sums", "known_error": "In our tests of r²SCAN on insulators without moments, the highest optical frequency at Γ, without any longitudinal shift, was typically 1.3% from the measured one (91 crystals) and the entropy at 298 K 1.2% (62), with nine in ten within about 6 and 4%, but one soft polar mode was 30% too low."}, "notes": ["The force constants are from frozen waves at 3 distinct wavevectors, on a superlattice that is at least 17 Å across.", "The LO–TO splitting is from Born charges and ε∞ found by perturbation theory with r²SCAN.", "The optical frequencies at Γ are without the shift of the longitudinal modes.", "The sums over the modes are given whether or not the crystal survives to each temperature, and leave out anharmonicity and thermal expansion.", "An instability between the calculated wavevectors could be missed, as could a weak one to a uniform strain.", "The Debye temperature is that of a Debye spectrum with the same mean frequency, and can lie far from the usual one, which rests on the sound waves.", "The dispersion's lines are in the reciprocal axes of the conventional cell, and run from Γ up to the wave that doubles the primitive cell. A point with * is interpolated, which is least sure for the lowest branches, and can make a real mode imaginary. At ζ = 0 the longitudinal modes have their shift for that direction.", "The vibrations are calculated without spin–orbit coupling, which can shift them with such heavy atoms.", "The remaining notes are on the crystal's structure and ground state.", "Without spin–orbit coupling, the gap in r²SCAN of a compound of Pb, Bi or Po can be far wider than the real one, as it is in PbTe and Bi₂Te₃.", "With spin–orbit coupling a gap in r²SCAN is usually too narrow, so it needn't be nearer the real one than the gap without."], "values": {"has_imaginary_modes": false, "highest_frequency_cm-1": 488, "optical_frequencies_at_gamma_cm-1": [34, 34, 34, 40, 40, 40, 43, 43, 43, 67, 67, 67, 78, 78, 88, 88, 88, 107, 107, 107, 114, 114, 114, 120, 120, 124, 124, 124, 135, 135, 135, 141, 141, 141, 149, 149, 149, 164, 169, 177, 177, 181, 181, 181, 193, 193, 193, 206, 212, 212, 219, 219, 219, 229, 229, 233, 233, 233, 235, 235, 235, 237, 237, 237, 265, 265, 265, 275, 290, 297, 297, 297, 321, 321, 321, 339, 434, 434, 434, 456, 456], "highest_longitudinal_frequency_at_gamma_cm-1": 480, "frequencies_at_zone_boundary_cm-1": {"L": [31, 31, 32, 32, 40, 40, 41, 42, 50, 53, 53, 61, 81, 86, 86, 88, 88, 92, 100, 100, 108, 108, 113, 122, 122, 125, 125, 137, 141, 141, 141, 144, 145, 145, 145, 145, 150, 150, 152, 153, 153, 164, 164, 174, 176, 188, 188, 189, 189, 197, 198, 198, 204, 216, 216, 216, 216, 220, 223, 223, 229, 229, 235, 237, 249, 249, 257, 257, 270, 280, 282, 300, 300, 316, 317, 323, 323, 345, 348, 436, 436, 464, 464, 479], "X": [33, 33, 35, 35, 38, 39, 41, 45, 45, 72, 72, 76, 77, 77, 78, 80, 87, 88, 88, 107, 114, 118, 118, 119, 119, 119, 120, 121, 122, 140, 140, 142, 143, 143, 154, 156, 158, 158, 160, 161, 161, 172, 172, 175, 185, 185, 196, 196, 196, 198, 198, 198, 201, 203, 203, 207, 212, 213, 217, 217, 220, 233, 233, 235, 236, 256, 267, 267, 270, 279, 281, 296, 307, 307, 317, 317, 338, 343, 356, 439, 439, 458, 460, 488]}, "dispersion_cm-1": {"(ζ, 0, 0)": {"ζ = 0": [0, 0, 0, 34, 34, 34, 40, 40, 42, 43, 43, 43, 67, 67, 67, 78, 78, 88, 88, 88, 107, 107, 107, 114, 114, 120, 120, 124, 124, 124, 129, 135, 135, 141, 141, 141, 149, 149, 149, 164, 169, 174, 177, 177, 181, 181, 192, 193, 193, 206, 212, 212, 219, 219, 219, 229, 229, 233, 233, 233, 233, 235, 235, 237, 237, 237, 265, 265, 265, 275, 290, 297, 297, 297, 321, 321, 321, 339, 349, 434, 434, 456, 456, 480], "ζ = 1/2*": [25, 25, 34, 34, 37, 39, 40, 40, 41, 57, 58, 58, 70, 70, 72, 79, 81, 94, 100, 100, 105, 116, 116, 119, 119, 119, 123, 130, 132, 135, 135, 136, 139, 139, 146, 149, 149, 155, 155, 159, 159, 163, 168, 176, 179, 179, 193, 193, 202, 204, 209, 211, 211, 213, 215, 217, 217, 217, 222, 228, 228, 230, 234, 234, 238, 241, 262, 262, 267, 279, 286, 296, 307, 307, 320, 320, 329, 342, 352, 436, 436, 457, 458, 485], "ζ = 1": [33, 33, 35, 35, 38, 39, 41, 45, 45, 72, 72, 76, 77, 77, 78, 80, 87, 88, 88, 107, 114, 118, 118, 119, 119, 119, 120, 121, 122, 140, 140, 142, 143, 143, 154, 156, 158, 158, 160, 161, 161, 172, 172, 175, 185, 185, 196, 196, 196, 198, 198, 198, 201, 203, 203, 207, 212, 213, 217, 217, 220, 233, 233, 235, 236, 256, 267, 267, 270, 279, 281, 296, 307, 307, 317, 317, 338, 343, 356, 439, 439, 458, 460, 488]}, "(ζ, ζ, 0)": {"ζ = 0": [0, 0, 0, 34, 34, 34, 40, 40, 42, 43, 43, 43, 67, 67, 67, 78, 78, 88, 88, 88, 107, 107, 107, 114, 114, 120, 120, 124, 124, 124, 129, 135, 135, 141, 141, 141, 149, 149, 149, 164, 169, 174, 177, 177, 181, 181, 192, 193, 193, 206, 212, 212, 219, 219, 219, 229, 229, 233, 233, 233, 233, 235, 235, 237, 237, 237, 265, 265, 265, 275, 290, 297, 297, 297, 321, 321, 321, 339, 349, 434, 434, 456, 456, 480], "ζ = 1/2*": [29, 32, 33, 36, 37, 40, 40, 50, 52, 53, 61, 66, 67, 72, 81, 87, 96, 99, 99, 101, 107, 111, 115, 116, 120, 122, 124, 136, 137, 139, 139, 139, 142, 147, 147, 151, 152, 152, 156, 158, 158, 160, 167, 175, 179, 180, 193, 194, 197, 197, 202, 204, 204, 205, 208, 213, 217, 218, 219, 225, 230, 231, 232, 243, 244, 253, 256, 260, 266, 279, 283, 293, 302, 315, 320, 324, 326, 344, 346, 437, 442, 456, 465, 481], "ζ = 1": [33, 33, 35, 35, 38, 39, 41, 45, 45, 72, 72, 76, 77, 77, 78, 80, 87, 88, 88, 107, 114, 118, 118, 119, 119, 119, 120, 121, 122, 140, 140, 142, 143, 143, 154, 156, 158, 158, 160, 161, 161, 172, 172, 175, 185, 185, 196, 196, 196, 198, 198, 198, 201, 203, 203, 207, 212, 213, 217, 217, 220, 233, 233, 235, 236, 256, 267, 267, 270, 279, 281, 296, 307, 307, 317, 317, 338, 343, 356, 439, 439, 458, 460, 488]}, "(ζ, ζ, ζ)": {"ζ = 0": [0, 0, 0, 34, 34, 34, 40, 40, 42, 43, 43, 43, 67, 67, 67, 78, 78, 88, 88, 88, 107, 107, 107, 114, 114, 120, 120, 124, 124, 124, 129, 135, 135, 141, 141, 141, 149, 149, 149, 164, 169, 174, 177, 177, 181, 181, 192, 193, 193, 206, 212, 212, 219, 219, 219, 229, 229, 233, 233, 233, 233, 235, 235, 237, 237, 237, 265, 265, 265, 275, 290, 297, 297, 297, 321, 321, 321, 339, 349, 434, 434, 456, 456, 480], "ζ = 1/4*": [21, 21, 33, 33, 37, 39, 39, 39, 47, 50, 50, 53, 64, 73, 73, 85, 85, 102, 102, 103, 104, 110, 110, 113, 113, 121, 121, 128, 133, 133, 134, 139, 139, 140, 140, 141, 149, 153, 155, 155, 164, 166, 166, 174, 180, 180, 192, 204, 204, 204, 204, 207, 208, 212, 212, 222, 222, 227, 228, 228, 229, 232, 232, 235, 242, 242, 263, 263, 264, 279, 287, 298, 298, 310, 319, 324, 324, 342, 349, 435, 435, 460, 460, 480], "ζ = 1/2": [31, 31, 32, 32, 40, 40, 41, 42, 50, 53, 53, 61, 81, 86, 86, 88, 88, 92, 100, 100, 108, 108, 113, 122, 122, 125, 125, 137, 141, 141, 141, 144, 145, 145, 145, 145, 150, 150, 152, 153, 153, 164, 164, 174, 176, 188, 188, 189, 189, 197, 198, 198, 204, 216, 216, 216, 216, 220, 223, 223, 229, 229, 235, 237, 249, 249, 257, 257, 270, 280, 282, 300, 300, 316, 317, 323, 323, 345, 348, 436, 436, 464, 464, 479]}}, "density_of_states": {"bin_width_cm-1": 25, "percent_of_modes": [0, 10, 6, 6, 10, 10, 10, 8, 11, 7, 4, 4, 5, 3, 0, 0, 0, 2, 2, 1]}, "mean_frequency_cm-1": 184, "mean_frequency_by_element_cm-1": {"Tl": 40, "Bi": 111, "F": 221}, "debye_temperature_of_the_mean_frequency_K": 353, "widest_gap_cm-1": 78, "branch_groups": [{"branches": 79, "range_cm-1": [0, 356], "kinetic_energy_percent": {"F": 70, "Bi": 23}}, {"branches": 4, "range_cm-1": [434, 465], "kinetic_energy_percent": {"F": 98}}, {"branches": 1, "range_cm-1": [479, 488], "kinetic_energy_percent": {"F": 96}}], "zero_point_energy_meV_per_atom": 34.3, "vibrational_free_energy_meV_per_atom": {"50 K": 33, "100 K": 29, "200 K": 9, "298 K": -21, "600 K": -156, "1000 K": -393}, "vibrational_entropy_J_per_K_mol_atoms": {"50 K": 4.7, "100 K": 12.4, "200 K": 25.0, "298 K": 33.8, "600 K": 50.5, "1000 K": 63.1}, "isochoric_heat_capacity_J_per_K_mol_atoms": {"50 K": 7.4, "100 K": 14.9, "200 K": 21.1, "298 K": 23.0, "600 K": 24.4, "1000 K": 24.8}, "isochoric_specific_heat_at_298_K_J_per_g_K": 0.315, "mean_on_site_force_constant_N_per_m": {"Tl": 26, "Bi": 199, "F": 65}, "rms_displacement_along_one_axis_at_298_K_Å": {"Tl": 0.166, "Bi": 0.085, "F": 0.13}, "rms_displacement_along_one_axis_at_0_K_Å": {"Tl": 0.048, "Bi": 0.031, "F": 0.071}}, "structure": {"cell": {"a": 12.036}, "sites": [["Tl", "8c", 0.25, 0.25, 0.25], ["Bi", "24e", 0.2588, 0, 0], ["F", "32f", 0.3862, 0.3862, 0.3862], ["F", "48h", 0, 0.1639, 0.1639]], "relaxed_in": "r²SCAN", "starting_structure": "a calculated one from the Materials Project"}, "ground_state": {"method": "r²SCAN", "program": "dft", "energy_above_hull_meV_per_atom": 0, "magnetic_order": "none"}, "notes_on_the_results": {"notes": ["The zone's boundary is listed only where a wave doubles the cell. The softest mode there has 80% of its kinetic energy on Tl and 17% on Bi, and moves the atoms mostly across the wavevector. Tl moves furthest."]}, "run_times": {"this_property": ["r²SCAN single point (28 atoms, 32 k-points): 16 s on 4 vCPUs (Intel Xeon).", "r²SCAN single point, 26 runs: from 12 s (28 atoms, 32 k-points) to 72 s (56 atoms, 16 k-points) on 16 vCPUs (Intel Xeon), summing to 17 min.", "r²SCAN DFPT permittivity and Born charges with their ground state (28 atoms, 3×3×3 k-mesh, further k-points of its own for the field's response): 13 s on 16 vCPUs (Intel Xeon).", "phonopy, phonon spectrum and thermal properties from given force constants (28 atoms): 4 s on 4 vCPUs (AMD EPYC).", "phonopy, phonon density of states from given force constants (28 atoms): 2 s on 4 vCPUs (AMD EPYC).", "phonopy, phonon dispersion from given force constants (28 atoms): 2 s on 4 vCPUs (AMD EPYC).", "Together these used 4.6 vCPU-hours."]}}